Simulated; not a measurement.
{"material": "Sr₀.₅Pb₀.₅Hf₀.₂₅Sn₀.₇₅O₃/SrHf₀.₇₅Sn₀.₂₅O₃ on NdScO₃(001)", "family": "junctions of perovskite oxides", "design": {"substrate": "NdScO3", "face": "001", "first": "Sr0.5Pb0.5Hf0.25Sn0.75O3", "second": "SrHf0.75Sn0.25O3"}, "junction": "Sr₀.₅Pb₀.₅Hf₀.₂₅Sn₀.₇₅O₃/SrHf₀.₇₅Sn₀.₂₅O₃ on NdScO₃(001)", "structure": "perovskite", "substrate": "NdScO₃", "face": "(001)", "method": {"program": "dft", "version": "0.2.0 for most permittivities and relaxations of superlattices", "settings": "PAW at 520 eV. Each layer is relaxed in r²SCAN as a strained bulk crystal. Its band edges are those of a dielectric-dependent hybrid, which is PBE0 with its share of exact exchange set once to the inverse of the layer's electronic permittivity in r²SCAN. r²SCAN adds the shifts from a finer k-mesh and from spin–orbit coupling. The potentials at the atoms of an r²SCAN superlattice line up the two layers, whose middles are held while the interfaces relax, and the barriers are the mean of its two interfaces'."}, "check_against_measurements": {"summary": "The barrier for holes was compared with five measured junctions (Schafranek et al., 2011; Treske et al., 2015; Baniecki et al., 2017; Kim et al., 2019; Hoffmann et al., 2026), which are too few for a verdict. Two of the five are photoemission values that their authors think 0.3 and 0.4 eV too small, and two more junctions were left out since laboratories disagree. Its mean error was 0.58 eV in a value, more than the measured values' mean size of 0.34 eV, and 0.43 eV in a change between two junctions, which beats predicting no change (0.73 eV) only through one of the five. Two barriers calculated as 1.1 eV were measured as 0.16 and 0.30 eV, and one calculated as −0.54 eV as 0.15 eV. HSE06, which hadn't been chosen beforehand, did better on the same five, with 0.37 eV in a value and 0.16 eV in a change. The barrier for electrons did worse than predicting no change, with a mean error of 1.2 eV on six junctions, whose values were derived from valence offsets and gaps, or from tunnelling fits that their authors call underestimates (Kim et al., 2017 and 2019; Cho et al., 2021). Alloys and the gaps are unchecked.", "properties": {"barrier for holes": {"bar": "missed, with too few cases, an error in a change of 0.43 eV, against a bar of 0.35 and 0.73 for predicting no change, and an error in a value of 0.58 eV, against a bar of 0.17", "least_change_taken_as_resolved": "0.75 eV"}}, "failed": {"barrier for electrons": "an error in a change of 0.83 eV, against a bar of 0.13 and 0.27 for predicting no change"}}, "warnings": "An alloy is one small ordered cell, the interfaces are undoped, and the atoms don't vibrate. Whether a layer could be grown, or would relax its strain, separate or take another structure, is untested. Each bulk layer keeps a centre of inversion, so a ferroelectric is calculated unpolarised. The superlattice's free planes can polarise. In five junctions with a titanate, barring their moves in the plane changed the r²SCAN line-up by up to 0.05 eV. Relaxed in the DFT code's r²SCAN, eleven alloys' lattice constants lay from 0.1% below to 0.8% above the interpolated ones, so an alloy's strains can be out by that much. Two B cations in equal amounts are in rock-salt order, whose gap may be far from a random alloy's. The layers share an AO plane at one interface and a BO₂ plane at the other, and the barriers are the mean of the two. Those planes leave no charge even where the cations' valences differ, so any electron gas is left out.", "definitions": "The barrier for electrons is the second layer's conduction edge less the first's, and that for holes is the first's valence edge less the second's. Of the four methods, the last is the result, and the only one that the check against measurements speaks of. The substrate only sets the lattice in the plane. Strain is positive under tension, against a lattice that in an alloy is interpolated linearly between calculated ones.", "barriers_from_the_first_layer_into_the_second_eV": {"r²SCAN": {"electrons": 1.227, "holes": 0.69}, "HSE06": {"electrons": 1.268, "holes": 0.962}, "dielectric-dependent hybrid": {"electrons": 1.392, "holes": 1.154}, "that hybrid with spin–orbit coupling": {"electrons": 1.367, "holes": 1.117}}, "calculated_alignment": "straddling (type I)", "layers": [{"material": "Sr₀.₅Pb₀.₅Hf₀.₂₅Sn₀.₇₅O₃", "is_an_ordered_model_of_an_alloy": true, "strains_along_the_cell_vectors_in_the_plane_percent": [-1.25, -1.25], "principal_strains_in_the_plane_percent": [-1.25, -1.25], "strain_along_the_growth_percent": 1.13, "mean_bonds_A": {"Hf–O": 2.069, "Sn–O": 2.057}, "mean_B_O_B_angles_degrees": {"in the plane": 157.9, "across the plane": 161.5}, "electronic_permittivity_r2scan": 4.69, "share_of_exact_exchange": 0.213, "orbitals_of_the_edges_r2scan": {"valence": {"O 2s": 0.007, "O 2p": 0.708, "Sn 5p": 0.012, "Pb 6s": 0.27}, "conduction": {"O 2s": 0.154, "O 2p": 0.252, "Hf 6s": 0.018, "Hf 5d": 0.009, "Sn 5s": 0.5, "Sr 5s": 0.021, "Pb 6s": 0.031, "Pb 6p": 0.011}}, "gap_eV": {"r²SCAN": 3.214, "HSE06": 3.931, "dielectric-dependent hybrid": 4.343, "that hybrid with spin–orbit coupling": 4.319}, "structure_before_relaxing_A": {"symbols": ["O", "O", "O", "O", "O", "O", "O", "O", "O", "O", "O", "O", "Hf", "Sn", "Sn", "Sn", "Sr", "Pb", "Sr", "Pb"], "cell": [[5.683, 0.0, 0.0], [0.0, 5.683, 0.0], [0.0, 0.0, 8.200714]], "positions": [[1.278675, 1.562825, -0.205013], [4.120175, 1.278675, 0.205013], [1.562825, 4.404325, -0.205013], [4.404325, 4.120175, 0.205013], [0.284157, 0.0, 2.050178], [2.557343, 2.8415, 2.050178], [1.278675, 1.562825, 4.30537], [4.120175, 1.278675, 3.895344], [1.562825, 4.404325, 4.30537], [4.404325, 4.120175, 3.895344], [-0.284157, 0.0, 6.150535], [3.125657, 2.8415, 6.150535], [0.0, 0.0, 0.0], [2.8415, 2.8415, 0.0], [0.0, 0.0, 4.100357], [2.8415, 2.8415, 4.100357], [2.8415, 0.0, 2.050178], [0.0, 2.8415, 2.050178], [2.8415, 0.0, 6.150535], [0.0, 2.8415, 6.150535]]}, "structure_after_relaxing_A": {"symbols": ["O", "O", "O", "O", "O", "O", "O", "O", "O", "O", "O", "O", "Hf", "Sn", "Sn", "Sn", "Sr", "Pb", "Sr", "Pb"], "cell": [[5.683, 0.0, 0.0], [0.0, 5.683, 0.0], [0.001638, 0.016337, 8.230928]], "positions": [[1.24969, 1.626112, 7.956479], [4.023679, 1.200688, 0.194705], [1.660959, 4.498649, 8.036223], [4.434948, 4.073225, 0.274449], [0.309779, 0.063001, 2.070167], [2.489209, 2.874058, 2.068984], [1.217736, 1.633285, 4.404828], [4.016376, 1.187826, 3.900578], [1.668262, 4.511511, 4.330351], [4.466902, 4.066051, 3.8261], [5.374859, -0.046664, 6.160762], [3.195429, 2.825279, 6.161944], [0.0, -0.0, 0.0], [2.8415, 2.8415, 0.0], [0.000819, 0.008168, 4.115464], [2.842319, 2.849668, 4.115464], [2.865089, -0.127564, 2.061689], [-0.001683, 2.751978, 2.070609], [2.819549, 0.143901, 6.169239], [0.003321, 2.947359, 6.160319]]}}, {"material": "SrHf₀.₇₅Sn₀.₂₅O₃", "is_an_ordered_model_of_an_alloy": true, "strains_along_the_cell_vectors_in_the_plane_percent": [-1.44, -1.44], "principal_strains_in_the_plane_percent": [-1.44, -1.44], "strain_along_the_growth_percent": 1.0, "mean_bonds_A": {"Hf–O": 2.068, "Sn–O": 2.054}, "mean_B_O_B_angles_degrees": {"in the plane": 156.4, "across the plane": 160.6}, "electronic_permittivity_r2scan": 4.01, "share_of_exact_exchange": 0.249, "orbitals_of_the_edges_r2scan": {"valence": {"O 2p": 0.978, "Hf 5p": 0.01, "Hf 4f": 0.01}, "conduction": {"O 2s": 0.171, "O 2p": 0.092, "Hf 6s": 0.05, "Hf 5d": 0.375, "Sn 5s": 0.169, "Sr 4s": 0.008, "Sr 5s": 0.131}}, "gap_eV": {"r²SCAN": 5.131, "HSE06": 6.161, "dielectric-dependent hybrid": 6.889, "that hybrid with spin–orbit coupling": 6.802}, "structure_before_relaxing_A": {"symbols": ["O", "O", "O", "O", "O", "O", "O", "O", "O", "O", "O", "O", "Hf", "Hf", "Hf", "Sn", "Sr", "Sr", "Sr", "Sr"], "cell": [[5.683, 0.0, 0.0], [0.0, 5.683, 0.0], [0.0, 0.0, 8.225246]], "positions": [[1.278675, 1.562825, -0.20564], [4.120175, 1.278675, 0.20564], [1.562825, 4.404325, -0.20564], [4.404325, 4.120175, 0.20564], [0.284138, 0.0, 2.056312], [2.557362, 2.8415, 2.056312], [1.278675, 1.562825, 4.318263], [4.120175, 1.278675, 3.906983], [1.562825, 4.404325, 4.318263], [4.404325, 4.120175, 3.906983], [-0.284138, 0.0, 6.168935], [3.125638, 2.8415, 6.168935], [0.0, 0.0, 0.0], [2.8415, 2.8415, 0.0], [0.0, 0.0, 4.112623], [2.8415, 2.8415, 4.112623], [2.8415, 0.0, 2.056312], [0.0, 2.8415, 2.056312], [2.8415, 0.0, 6.168935], [0.0, 2.8415, 6.168935]]}, "structure_after_relaxing_A": {"symbols": ["O", "O", "O", "O", "O", "O", "O", "O", "O", "O", "O", "O", "Hf", "Hf", "Hf", "Sn", "Sr", "Sr", "Sr", "Sr"], "cell": [[5.683, 0.0, 0.0], [-0.0, 5.683, 0.0], [0.001689, 0.006934, 8.235392]], "positions": [[1.166975, 1.683192, 7.976788], [4.007053, 1.16533, 0.258157], [1.677636, 4.524604, 7.977236], [4.517713, 4.006742, 0.258604], [0.342868, 0.074487, 2.061079], [2.493455, 2.914104, 2.063188], [1.223687, 1.634129, 4.389462], [4.05107, 1.22491, 3.851289], [1.633618, 4.465023, 4.384104], [4.461001, 4.055805, 3.84593], [5.341821, -0.067553, 6.174314], [3.191234, 2.77583, 6.172204], [0.0, -0.0, -0.0], [2.8415, 2.8415, -0.0], [0.000844, 0.003467, 4.117696], [2.842344, 2.844967, 4.117696], [2.861453, -0.144662, 2.071077], [-0.025867, 2.701503, 2.067883], [2.823236, 0.151596, 6.164316], [0.027555, 2.988431, 6.167509]]}}], "superlattice": {"thicknesses_A": {"Sr₀.₅Pb₀.₅Hf₀.₂₅Sn₀.₇₅O₃": 22.6, "SrHf₀.₇₅Sn₀.₂₅O₃": 26.8}, "atoms_held": [1, 3, 6, 8, 11, 14, 17, 20, 23, 26, 29, 31, 34, 36, 39, 42, 45, 48, 51, 53, 56, 59, 63, 66, 70, 73, 76, 79, 82, 85, 89, 92, 95, 98, 102, 105, 108, 111, 115, 118], "structure_before_relaxing_A": {"symbols": ["O", "O", "O", "O", "O", "O", "O", "O", "O", "O", "O", "O", "O", "O", "O", "O", "O", "O", "O", "O", "O", "O", "O", "O", "O", "O", "O", "O", "O", "O", "O", "O", "O", "Hf", "Hf", "Hf", "Sn", "Sn", "Sn", "Sn", "Sn", "Sn", "Sn", "Sn", "Sr", "Sr", "Sr", "Pb", "Pb", "Pb", "Sr", "Sr", "Pb", "Pb", "Pb", "O", "O", "O", "O", "O", "O", "O", "O", "O", "O", "O", "O", "O", "O", "O", "O", "O", "O", "O", "O", "O", "O", "O", "O", "O", "O", "O", "O", "O", "O", "O", "O", "O", "O", "O", "O", "O", "O", "O", "Hf", "Hf", "Hf", "Hf", "Hf", "Hf", "Hf", "Hf", "Hf", "Hf", "Sn", "Sn", "Sn", "Sr", "Sr", "Sr", "Sr", "Sr", "Sr", "Sr", "Sr", "Sr", "Sr", "Sr", "Sr", "Sr"], "cell": [[5.683, 0.0, 0.0], [0.0, 5.683, 0.0], [0.009994, 0.067462, 49.400076]], "positions": [[1.258046, 1.677237, 49.125627], [1.24969, 1.626112, 7.956479], [1.251328, 1.642449, 16.187407], [4.025317, 1.217025, 8.425633], [4.026955, 1.233362, 16.656561], [1.669315, 4.549774, 49.205371], [1.660959, 4.498649, 8.036223], [1.662597, 4.514986, 16.267151], [4.436586, 4.089562, 8.505377], [4.438224, 4.105899, 16.736305], [0.309779, 0.063001, 2.070167], [0.311417, 0.079338, 10.301095], [0.313055, 0.095675, 18.532023], [2.489209, 2.874058, 2.068984], [2.490847, 2.890395, 10.299912], [2.492485, 2.906732, 18.53084], [1.217736, 1.633285, 4.404828], [1.219374, 1.649622, 12.635756], [1.221012, 1.665959, 20.866684], [4.016376, 1.187826, 3.900578], [4.018014, 1.204163, 12.131506], [4.019652, 1.2205, 20.362434], [1.668262, 4.511511, 4.330351], [1.6699, 4.527848, 12.561279], [1.671538, 4.544185, 20.792207], [4.466902, 4.066051, 3.8261], [4.46854, 4.082388, 12.057028], [4.470178, 4.098725, 20.287956], [5.374859, 5.636336, 6.160762], [5.376497, 5.652673, 14.39169], [3.195429, 2.825279, 6.161944], [3.197067, 2.841616, 14.392872], [3.198705, 2.857953, 22.6238], [0.0, 0.0, -0.0], [5.684638, 0.016337, 8.230928], [5.686276, 0.032674, 16.461856], [2.843138, 2.857837, 8.230928], [2.844776, 2.874174, 16.461856], [5.683819, 0.008168, 4.115464], [5.685457, 0.024505, 12.346392], [5.687095, 0.040842, 20.57732], [2.842319, 2.849668, 4.115464], [2.843957, 2.866005, 12.346392], [2.845595, 2.882342, 20.57732], [2.865089, 5.555436, 2.061689], [2.866727, 5.571773, 10.292617], [2.868365, 5.58811, 18.523545], [5.681317, 2.751978, 2.070609], [5.682955, 2.768315, 10.301537], [5.684593, 2.784652, 18.532465], [2.819549, 0.143901, 6.169239], [2.821187, 0.160238, 14.400167], [0.003321, 2.947359, 6.160319], [0.004959, 2.963696, 14.391247], [0.006597, 2.980033, 22.622175], [1.170213, 1.722918, 24.435296], [1.171902, 1.729852, 32.670688], [1.173591, 1.736786, 40.90608], [4.01198, 1.21199, 24.952057], [4.013669, 1.218924, 33.187449], [4.015358, 1.225858, 41.422841], [4.007053, 1.16533, 0.258157], [1.680874, 4.56433, 24.435744], [1.682563, 4.571264, 32.671136], [1.684252, 4.578198, 40.906528], [4.52264, 4.053402, 24.952504], [4.524329, 4.060336, 33.187896], [4.526018, 4.06727, 41.423288], [4.517713, 4.006742, 0.258604], [0.347795, 0.121147, 26.754979], [0.349484, 0.128081, 34.990371], [0.351173, 0.135015, 43.225763], [2.498382, 2.960764, 26.757088], [2.500071, 2.967698, 34.99248], [2.50176, 2.974632, 43.227872], [1.228614, 1.680789, 29.083362], [1.230303, 1.687723, 37.318754], [1.231992, 1.694657, 45.554146], [4.055997, 1.27157, 28.545189], [4.057686, 1.278504, 36.780581], [4.059375, 1.285438, 45.015973], [1.638545, 4.511683, 29.078004], [1.640234, 4.518617, 37.313396], [1.641923, 4.525551, 45.548788], [4.465928, 4.102465, 28.53983], [4.467617, 4.109399, 36.775222], [4.469306, 4.116333, 45.010614], [5.345059, 5.655173, 22.632822], [5.346748, 5.662107, 30.868214], [5.348437, 5.669041, 39.103606], [5.350126, 5.675975, 47.338998], [3.196161, 2.82249, 30.866104], [3.19785, 2.829424, 39.101496], [3.199539, 2.836358, 47.336888], [5.687927, 0.04666, 24.6939], [5.689616, 0.053594, 32.929292], [5.691305, 0.060528, 41.164684], [2.846427, 2.88816, 24.6939], [2.848116, 2.895094, 32.929292], [2.849805, 2.902028, 41.164684], [2.8415, 2.8415, -0.0], [5.688771, 0.050127, 28.811596], [5.69046, 0.057061, 37.046988], [5.692149, 0.063995, 45.28238], [2.847271, 2.891627, 28.811596], [2.84896, 2.898561, 37.046988], [2.850649, 2.905495, 45.28238], [2.86638, 5.584998, 26.764977], [2.868069, 5.591932, 35.000369], [2.869758, 5.598866, 43.235761], [5.66206, 2.748163, 26.761783], [5.663749, 2.755097, 34.997175], [5.665438, 2.762031, 43.232567], [2.826474, 0.191322, 22.622824], [2.828163, 0.198256, 30.858216], [2.829852, 0.20519, 39.093608], [2.831541, 0.212124, 47.329], [0.032482, 3.035091, 30.861409], [0.034171, 3.042025, 39.096801], [0.03586, 3.048959, 47.332193]]}, "structure_after_relaxing_A": {"symbols": ["O", "O", "O", "O", "O", "O", "O", "O", "O", "O", "O", "O", "O", "O", "O", "O", "O", "O", "O", "O", "O", "O", "O", "O", "O", "O", "O", "O", "O", "O", "O", "O", "O", "Hf", "Hf", "Hf", "Sn", "Sn", "Sn", "Sn", "Sn", "Sn", "Sn", "Sn", "Sr", "Sr", "Sr", "Pb", "Pb", "Pb", "Sr", "Sr", "Pb", "Pb", "Pb", "O", "O", "O", "O", "O", "O", "O", "O", "O", "O", "O", "O", "O", "O", "O", "O", "O", "O", "O", "O", "O", "O", "O", "O", "O", "O", "O", "O", "O", "O", "O", "O", "O", "O", "O", "O", "O", "O", "O", "Hf", "Hf", "Hf", "Hf", "Hf", "Hf", "Hf", "Hf", "Hf", "Hf", "Sn", "Sn", "Sn", "Sr", "Sr", "Sr", "Sr", "Sr", "Sr", "Sr", "Sr", "Sr", "Sr", "Sr", "Sr", "Sr"], "cell": [[5.683, 0.0, 0.0], [0.0, 5.683, 0.0], [0.009994, 0.067462, 49.400076]], "positions": [[1.189523, 1.715877, 49.09297], [1.24969, 1.626112, 7.956479], [1.248927, 1.641766, 16.187743], [4.025317, 1.217025, 8.425633], [4.025887, 1.228954, 16.655312], [1.671451, 4.566535, 49.154189], [1.660959, 4.498649, 8.036223], [1.664446, 4.513727, 16.265572], [4.436586, 4.089562, 8.505377], [4.439417, 4.101136, 16.736645], [0.312765, 0.024629, 2.074459], [0.311417, 0.079338, 10.301095], [0.315166, 0.093557, 18.529575], [2.526265, 2.891889, 2.067321], [2.490847, 2.890395, 10.299912], [2.489335, 2.896922, 18.528355], [1.226018, 1.622623, 4.414245], [1.219374, 1.649622, 12.635756], [1.225432, 1.648888, 20.865694], [4.017797, 1.18987, 3.89941], [4.018014, 1.204163, 12.131506], [4.024673, 1.218666, 20.350498], [1.661212, 4.505797, 4.342396], [1.6699, 4.527848, 12.561279], [1.663157, 4.529571, 20.791973], [4.461945, 4.069125, 3.826661], [4.46854, 4.082388, 12.057028], [4.45477, 4.102912, 20.278265], [5.370317, 5.633425, 6.1624], [5.376497, 5.652673, 14.39169], [3.19629, 2.827502, 6.163226], [3.197067, 2.841616, 14.392872], [3.155555, 2.82823, 22.625072], [-0.005533, 0.014655, -0.000885], [5.684638, 0.016337, 8.230928], [5.685594, 0.028677, 16.461356], [2.843138, 2.857837, 8.230928], [2.844361, 2.871434, 16.461151], [5.683435, 0.012194, 4.118068], [5.685457, 0.024505, 12.346392], [5.683045, 0.027185, 20.574027], [2.836722, 2.847379, 4.118566], [2.843957, 2.866005, 12.346392], [2.846494, 2.875187, 20.573607], [2.861303, 5.548682, 2.083163], [2.866727, 5.571773, 10.292617], [2.866729, 5.584801, 18.519556], [5.664247, 2.795992, 2.068276], [5.682955, 2.768315, 10.301537], [5.683608, 2.774444, 18.530988], [2.818526, 0.14219, 6.172931], [2.821187, 0.160238, 14.400167], [0.002518, 2.94936, 6.16164], [0.004959, 2.963696, 14.391247], [0.016547, 2.925712, 22.623895], [1.160209, 1.72962, 24.473512], [1.171902, 1.729852, 32.670688], [1.17296, 1.735924, 40.904022], [4.015435, 1.214322, 24.935962], [4.013669, 1.218924, 33.187449], [4.013852, 1.22502, 41.421007], [3.96482, 1.121124, 0.199334], [1.718275, 4.598983, 24.494341], [1.682563, 4.571264, 32.671136], [1.682836, 4.577382, 40.906318], [4.506751, 4.064803, 24.994516], [4.524329, 4.060336, 33.187896], [4.524849, 4.066935, 41.422227], [4.517412, 3.992573, 0.222369], [0.335302, 0.121465, 26.752849], [0.349484, 0.128081, 34.990371], [0.348854, 0.136638, 43.224691], [2.499659, 2.936635, 26.763633], [2.500071, 2.967698, 34.99248], [2.499481, 2.971128, 43.224779], [1.227027, 1.674539, 29.086994], [1.230303, 1.687723, 37.318754], [1.230643, 1.691894, 45.551821], [4.055168, 1.265915, 28.554045], [4.057686, 1.278504, 36.780581], [4.057054, 1.285127, 45.018319], [1.637732, 4.506326, 29.073334], [1.640234, 4.518617, 37.313396], [1.635523, 4.52128, 45.540433], [4.464375, 4.095946, 28.542123], [4.467617, 4.109399, 36.775222], [4.46471, 4.117031, 45.003921], [5.370836, 5.691749, 22.617788], [5.346561, 5.656433, 30.868664], [5.348437, 5.669041, 39.103606], [5.353852, 5.664161, 47.339612], [3.194808, 2.821544, 30.867809], [3.19785, 2.829424, 39.101496], [3.195602, 2.850817, 47.328946], [5.686202, 0.02095, 24.693222], [5.689616, 0.053594, 32.929292], [5.690271, 0.06037, 41.164179], [2.842862, 2.88803, 24.710058], [2.848116, 2.895094, 32.929292], [2.848967, 2.901379, 41.163071], [2.83786, 2.831125, -0.017897], [5.686295, 0.043018, 28.812099], [5.69046, 0.057061, 37.046988], [5.689548, 0.063609, 45.280985], [2.846403, 2.885825, 28.815855], [2.84896, 2.898561, 37.046988], [2.846913, 2.904007, 45.276817], [2.864319, 5.586824, 26.762838], [2.868069, 5.591932, 35.000369], [2.867708, 5.599036, 43.234595], [5.660713, 2.732631, 26.77083], [5.663749, 2.755097, 34.997175], [5.664223, 2.762498, 43.230511], [2.820844, 0.171452, 22.607734], [2.827723, 0.194462, 30.857709], [2.829852, 0.20519, 39.093608], [2.826661, 0.201436, 47.33033], [0.03061, 3.031274, 30.862809], [0.034171, 3.042025, 39.096801], [0.031815, 3.05489, 47.321305]]}}, "run_times": ["r²SCAN relaxation of a strained layer in the DFT code, 4 runs (20 atoms): 57 to 98 s each on 16 vCPUs (AMD EPYC).", "r²SCAN bands and permittivity of a strained layer in the DFT code, 2 runs (20 atoms): 121 to 175 s each on 16 vCPUs (AMD EPYC).", "r²SCAN, HSE06, dielectric-dependent hybrid and spin–orbit levels of a strained layer in the DFT code, 2 runs (20 atoms): 256 to 403 s each on 16 vCPUs (AMD EPYC, Intel Xeon).", "r²SCAN relaxation of the superlattice (120 atoms): 283 s on 16 vCPUs (AMD EPYC)."]}